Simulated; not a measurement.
{"material": "amorphous Sn₀.₆Zr₀.₄O₂ on 4H-SiC", "family": "amorphous insulators on GaN and silicon carbide", "design": {"channel": "4H-SiC", "host": "Sn", "guest": "Zr", "share": 0.4, "nitrogen": 0}, "what": "one periodic stack of amorphous Sn₀.₆Zr₀.₄O₂ and 4H-SiC(0001), with two interfaces", "formula": "Sn20Zr13C120H24O78Si120", "method": "Quenched from the melt with the learned potential PET-MAD, and partly relaxed in r²SCAN with the channel's inner planes held. The barriers use this stack's line-up, HSE06 edges for the channel, and dielectric-dependent PBE0 edges for the vibrating glass. The channel is two mirrored halves, whose backs are capped with hydrogen and face each other across a gap.", "check_against_measurements": {"summary": "Barriers for holes were compared with 18 photoemission values from three groups, mostly of simple oxides on GaN. A change of insulator within one group's values was 0.63 eV off, against 1.03 eV for predicting no change, but among the metal oxides alone it was hardly better than predicting no change. Barriers for electrons failed the same check (1.6 eV off, no better than no change), and oxynitrides, the interface's own dipole and the other properties are unchecked.", "properties": {"barrier for holes": {"bar": "missed, with an error in a change of 0.63 eV, where 0.5 was allowed and predicting no change gives 1.03", "least_change_taken_as_resolved": "0.65 eV"}}, "failed": {"barrier for electrons": "an error in a change of 1.63 eV, against a bar of 0.50 and 1.60 for predicting no change"}}, "known_limit": "Against 12 measured cases on GaN and SiC, ten of this method's conduction edges were within about 0.8 eV, as often high as low. MgO's was about 3 eV too low, and that of an oxide of Al and Ti 1.5 eV too high. So a change in the barrier for electrons between insulators was no better than predicting none.", "caveats": ["By our own rule, a cell is partly crystallised if its cations' strongest Bragg peak is over half a perfect crystal's. Glassy ones have 0.15 to 0.4 of it, and some lie between.", "The hybrid's gaps of these glasses can miss those of real films by about 2 eV either way. Silica's is 9.9 eV against a measured 8.9 (Afanas'ev and Stesmans, 2000), and MgO's barriers on GaN are 2.3 eV for holes and 0.1 for electrons, against a measured 1.2 and 2.8 (Supardan and colleagues, 2019)."], "quench_ps": 14.1, "partly_crystallised": false, "strongest_bragg_peak_of_the_cations": 0.423, "barriers_ev": {"electrons": -1.16, "holes": 2.296}, "r2scan_gap_at_one_k_point_ev": 1.51, "largest_force_left_ev_angstrom": 0.086, "structure_from_learned_potential": {"lattice_angstrom": [[9.228, 5.328, 0.0], [-9.228, 5.328, 0.0], [0.0, 0.0, 43.808]], "sites_fractional": [["Si", 0.9977, 0.5002, 0.626], ["Si", 0.1623, 0.8303, 0.6275], ["Si", 0.0012, 0.9987, 0.6254], ["Si", 0.167, 0.3322, 0.6247], ["Si", 0.3284, 0.6663, 0.6245], ["Si", 0.3327, 0.1672, 0.6261], ["Si", 0.4971, 0.4989, 0.6265], ["Si", 0.6602, 0.8285, 0.6255], ["Si", 0.4999, 0.9982, 0.6263], ["Si", 0.6669, 0.3341, 0.6261], ["Si", 0.8322, 0.6657, 0.6247], ["Si", 0.831, 0.1666, 0.6239], ["C", 0.1621, 0.666, 0.6109], ["C", 0.3316, 0.998, 0.6129], ["C", 0.1656, 0.1653, 0.6106], ["C", 0.3322, 0.4997, 0.6111], ["C", 0.4978, 0.8323, 0.6107], ["C", 0.5, 0.3339, 0.6118], ["C", 0.6636, 0.6648, 0.6115], ["C", 0.8309, 0.9972, 0.612], ["C", 0.6647, 0.1664, 0.611], ["C", 0.8321, 0.4988, 0.6109], ["C", 0.9994, 0.833, 0.6111], ["C", 0.9994, 0.3334, 0.6112], ["Si", 0.1654, 0.6668, 0.5682], ["Si", 0.3327, 0.9992, 0.569], ["Si", 0.1665, 0.1662, 0.568], ["Si", 0.3333, 0.4998, 0.5682], ["Si", 0.4996, 0.8333, 0.568], ["Si", 0.5001, 0.3336, 0.5686], ["Si", 0.6657, 0.6662, 0.5683], ["Si", 0.8328, 0.9991, 0.5683], ["Si", 0.666, 0.1667, 0.5681], ["Si", 0.8332, 0.4997, 0.5682], ["Si", 0.0004, 0.8335, 0.5682], ["Si", 0.0, 0.3337, 0.5681], ["C", 0.1667, 0.5, 0.5538], ["C", 0.3333, 0.8333, 0.5538], ["C", 0.1667, 1.0, 0.5538], ["C", 0.3333, 0.3333, 0.5538], ["C", 0.5, 0.6667, 0.5538], ["C", 0.5, 0.1667, 0.5538], ["C", 0.6667, 0.5, 0.5538], ["C", 0.8333, 0.8333, 0.5538], ["C", 0.6667, 1.0, 0.5538], ["C", 0.8333, 0.3333, 0.5538], ["C", 0.0, 0.6667, 0.5538], ["C", 0.0, 0.1667, 0.5538], ["Si", 0.1667, 0.5, 0.5106], ["Si", 0.3333, 0.8333, 0.5106], ["Si", 0.1667, 1.0, 0.5106], ["Si", 0.3333, 0.3333, 0.5106], ["Si", 0.5, 0.6667, 0.5106], ["Si", 0.5, 0.1667, 0.5106], ["Si", 0.6667, 0.5, 0.5106], ["Si", 0.8333, 0.8333, 0.5106], ["Si", 0.6667, 1.0, 0.5106], ["Si", 0.8333, 0.3333, 0.5106], ["Si", 0.0, 0.6667, 0.5106], ["Si", 0.0, 0.1667, 0.5106], ["C", 0.1667, 0.6667, 0.4962], ["C", 0.3333, 0.0, 0.4962], ["C", 0.1667, 0.1667, 0.4962], ["C", 0.3333, 0.5, 0.4962], ["C", 0.5, 0.8333, 0.4962], ["C", 0.5, 0.3333, 0.4962], ["C", 0.6667, 0.6667, 0.4962], ["C", 0.8333, 0.0, 0.4962], ["C", 0.6667, 0.1667, 0.4962], ["C", 0.8333, 0.5, 0.4962], ["C", 0.0, 0.8333, 0.4962], ["C", 0.0, 0.3333, 0.4962], ["Si", 0.1667, 0.6667, 0.4531], ["Si", 0.3333, 0.0, 0.4531], ["Si", 0.1667, 0.1667, 0.4531], ["Si", 0.3333, 0.5, 0.4531], ["Si", 0.5, 0.8333, 0.4531], ["Si", 0.5, 0.3333, 0.4531], ["Si", 0.6667, 0.6667, 0.4531], ["Si", 0.8333, 0.0, 0.4531], ["Si", 0.6667, 0.1667, 0.4531], ["Si", 0.8333, 0.5, 0.4531], ["Si", 0.0, 0.8333, 0.4531], ["Si", 0.0, 0.3333, 0.4531], ["C", 1.0, 0.5, 0.4389], ["C", 0.1667, 0.8333, 0.4389], ["C", 0.0, 0.0, 0.4389], ["C", 0.1667, 0.3333, 0.4389], ["C", 0.3333, 0.6667, 0.4389], ["C", 0.3333, 0.1667, 0.4389], ["C", 0.5, 0.5, 0.4389], ["C", 0.6667, 0.8333, 0.4389], ["C", 0.5, 1.0, 0.4389], ["C", 0.6667, 0.3333, 0.4389], ["C", 0.8333, 0.6667, 0.4389], ["C", 0.8333, 0.1667, 0.4389], ["Si", 1.0, 0.5, 0.3957], ["Si", 0.1667, 0.8333, 0.3957], ["Si", 0.0, 0.0, 0.3957], ["Si", 0.1667, 0.3333, 0.3957], ["Si", 0.3333, 0.6667, 0.3957], ["Si", 0.3333, 0.1667, 0.3957], ["Si", 0.5, 0.5, 0.3957], ["Si", 0.6667, 0.8333, 0.3957], ["Si", 0.5, 1.0, 0.3957], ["Si", 0.6667, 0.3333, 0.3957], ["Si", 0.8333, 0.6667, 0.3957], ["Si", 0.8333, 0.1667, 0.3957], ["C", 0.1667, 0.6667, 0.3813], ["C", 0.3333, 0.0, 0.3813], ["C", 0.1667, 0.1667, 0.3813], ["C", 0.3333, 0.5, 0.3813], ["C", 0.5, 0.8333, 0.3813], ["C", 0.5, 0.3333, 0.3813], ["C", 0.6667, 0.6667, 0.3813], ["C", 0.8333, 0.0, 0.3813], ["C", 0.6667, 0.1667, 0.3813], ["C", 0.8333, 0.5, 0.3813], ["C", 0.0, 0.8333, 0.3813], ["C", 0.0, 0.3333, 0.3813], ["H", 0.1667, 0.6667, 0.3568], ["H", 0.3333, 0.0, 0.3568], ["H", 0.1667, 0.1667, 0.3568], ["H", 0.3333, 0.5, 0.3568], ["H", 0.5, 0.8333, 0.3568], ["H", 0.5, 0.3333, 0.3568], ["H", 0.6667, 0.6667, 0.3568], ["H", 0.8333, 0.0, 0.3568], ["H", 0.6667, 0.1667, 0.3568], ["H", 0.8333, 0.5, 0.3568], ["H", 0.0, 0.8333, 0.3568], ["H", 0.0, 0.3333, 0.3568], ["Si", 0.0016, 0.5029, 0.0015], ["Si", 0.1679, 0.8352, 0.9986], ["Si", 0.0004, 0.0005, 0.9991], ["Si", 0.168, 0.339, 0.9988], ["Si", 0.3354, 0.6716, 0.9994], ["Si", 0.3321, 0.1652, 0.9974], ["Si", 0.4977, 0.5021, 0.9976], ["Si", 0.6658, 0.8357, 0.9993], ["Si", 0.503, 0.0025, 0.0002], ["Si", 0.6684, 0.3348, 0.0001], ["Si", 0.8326, 0.665, 0.9998], ["Si", 0.8338, 0.1679, 0.9993], ["C", 0.1691, 0.6707, 0.0143], ["C", 0.3342, 0.0016, 0.0137], ["C", 0.1669, 0.1693, 0.0126], ["C", 0.3337, 0.5029, 0.0137], ["C", 0.5014, 0.8353, 0.0146], ["C", 0.4984, 0.3344, 0.0126], ["C", 0.6658, 0.6676, 0.0132], ["C", 0.8337, 0.0007, 0.0137], ["C", 0.6684, 0.1687, 0.0146], ["C", 0.8334, 0.5018, 0.015], ["C", 0.9997, 0.8335, 0.0137], ["C", 0.0008, 0.3339, 0.0146], ["Si", 0.1675, 0.6678, 0.0572], ["Si", 0.3334, 0.0004, 0.0568], ["Si", 0.1668, 0.1673, 0.0565], ["Si", 0.3334, 0.5004, 0.0569], ["Si", 0.5002, 0.8335, 0.0574], ["Si", 0.4992, 0.3334, 0.0564], ["Si", 0.6662, 0.6666, 0.0568], ["Si", 0.8334, 0.0001, 0.057], ["Si", 0.6671, 0.1671, 0.0573], ["Si", 0.8332, 0.5005, 0.0576], ["Si", 0.9999, 0.8332, 0.057], ["Si", 0.0003, 0.333, 0.0573], ["C", 0.1667, 0.5, 0.0717], ["C", 0.3333, 0.8333, 0.0717], ["C", 0.1667, 1.0, 0.0717], ["C", 0.3333, 0.3333, 0.0717], ["C", 0.5, 0.6667, 0.0717], ["C", 0.5, 0.1667, 0.0717], ["C", 0.6667, 0.5, 0.0717], ["C", 0.8333, 0.8333, 0.0717], ["C", 0.6667, 1.0, 0.0717], ["C", 0.8333, 0.3333, 0.0717], ["C", 0.0, 0.6667, 0.0717], ["C", 0.0, 0.1667, 0.0717], ["Si", 0.1667, 0.5, 0.115], ["Si", 0.3333, 0.8333, 0.115], ["Si", 0.1667, 1.0, 0.115], ["Si", 0.3333, 0.3333, 0.115], ["Si", 0.5, 0.6667, 0.115], ["Si", 0.5, 0.1667, 0.115], ["Si", 0.6667, 0.5, 0.115], ["Si", 0.8333, 0.8333, 0.115], ["Si", 0.6667, 1.0, 0.115], ["Si", 0.8333, 0.3333, 0.115], ["Si", 0.0, 0.6667, 0.115], ["Si", 0.0, 0.1667, 0.115], ["C", 0.1667, 0.6667, 0.1293], ["C", 0.3333, 0.0, 0.1293], ["C", 0.1667, 0.1667, 0.1293], ["C", 0.3333, 0.5, 0.1293], ["C", 0.5, 0.8333, 0.1293], ["C", 0.5, 0.3333, 0.1293], ["C", 0.6667, 0.6667, 0.1293], ["C", 0.8333, 0.0, 0.1293], ["C", 0.6667, 0.1667, 0.1293], ["C", 0.8333, 0.5, 0.1293], ["C", 0.0, 0.8333, 0.1293], ["C", 0.0, 0.3333, 0.1293], ["Si", 0.1667, 0.6667, 0.1724], ["Si", 0.3333, 0.0, 0.1724], ["Si", 0.1667, 0.1667, 0.1724], ["Si", 0.3333, 0.5, 0.1724], ["Si", 0.5, 0.8333, 0.1724], ["Si", 0.5, 0.3333, 0.1724], ["Si", 0.6667, 0.6667, 0.1724], ["Si", 0.8333, 0.0, 0.1724], ["Si", 0.6667, 0.1667, 0.1724], ["Si", 0.8333, 0.5, 0.1724], ["Si", 0.0, 0.8333, 0.1724], ["Si", 0.0, 0.3333, 0.1724], ["C", 1.0, 0.5, 0.1867], ["C", 0.1667, 0.8333, 0.1867], ["C", 0.0, 0.0, 0.1867], ["C", 0.1667, 0.3333, 0.1867], ["C", 0.3333, 0.6667, 0.1867], ["C", 0.3333, 0.1667, 0.1867], ["C", 0.5, 0.5, 0.1867], ["C", 0.6667, 0.8333, 0.1867], ["C", 0.5, 1.0, 0.1867], ["C", 0.6667, 0.3333, 0.1867], ["C", 0.8333, 0.6667, 0.1867], ["C", 0.8333, 0.1667, 0.1867], ["Si", 1.0, 0.5, 0.2299], ["Si", 0.1667, 0.8333, 0.2299], ["Si", 0.0, 0.0, 0.2299], ["Si", 0.1667, 0.3333, 0.2299], ["Si", 0.3333, 0.6667, 0.2299], ["Si", 0.3333, 0.1667, 0.2299], ["Si", 0.5, 0.5, 0.2299], ["Si", 0.6667, 0.8333, 0.2299], ["Si", 0.5, 1.0, 0.2299], ["Si", 0.6667, 0.3333, 0.2299], ["Si", 0.8333, 0.6667, 0.2299], ["Si", 0.8333, 0.1667, 0.2299], ["C", 0.1667, 0.6667, 0.2443], ["C", 0.3333, 0.0, 0.2443], ["C", 0.1667, 0.1667, 0.2443], ["C", 0.3333, 0.5, 0.2443], ["C", 0.5, 0.8333, 0.2443], ["C", 0.5, 0.3333, 0.2443], ["C", 0.6667, 0.6667, 0.2443], ["C", 0.8333, 0.0, 0.2443], ["C", 0.6667, 0.1667, 0.2443], ["C", 0.8333, 0.5, 0.2443], ["C", 0.0, 0.8333, 0.2443], ["C", 0.0, 0.3333, 0.2443], ["H", 0.1667, 0.6667, 0.2687], ["H", 0.3333, 0.0, 0.2687], ["H", 0.1667, 0.1667, 0.2687], ["H", 0.3333, 0.5, 0.2687], ["H", 0.5, 0.8333, 0.2687], ["H", 0.5, 0.3333, 0.2687], ["H", 0.6667, 0.6667, 0.2687], ["H", 0.8333, 0.0, 0.2687], ["H", 0.6667, 0.1667, 0.2687], ["H", 0.8333, 0.5, 0.2687], ["H", 0.0, 0.8333, 0.2687], ["H", 0.0, 0.3333, 0.2687], ["O", 0.9079, 0.9247, 0.7925], ["O", 0.3701, 0.5609, 0.7762], ["Sn", 0.0937, 0.0683, 0.8131], ["Sn", 0.7082, 0.1637, 0.7631], ["O", 0.1284, 0.7769, 0.7753], ["Sn", 0.4436, 0.2011, 0.8096], ["O", 0.3206, 0.1542, 0.9603], ["O", 0.6309, 0.8659, 0.7835], ["O", 0.1441, 0.2705, 0.7909], ["O", 0.6613, 0.9019, 0.8447], ["O", 0.8731, 0.118, 0.7567], ["Zr", 0.8134, 0.899, 0.7484], ["O", 0.8442, 0.0087, 0.705], ["O", 0.6723, 0.337, 0.6634], ["O", 0.9874, 0.3451, 0.7102], ["O", 0.8414, 0.1726, 0.962], ["O", 0.1699, 0.3261, 0.6621], ["O", 0.6004, 0.8454, 0.726], ["O", 0.8971, 0.3045, 0.855], ["Sn", 0.5483, 0.9573, 0.8154], ["O", 0.151, 0.5495, 0.7471], ["O", 0.7825, 0.454, 0.7317], ["O", 0.3845, 0.9707, 0.91], ["O", 0.7275, 0.1521, 0.8109], ["O", 0.6002, 0.2939, 0.8421], ["Sn", 0.8207, 0.3703, 0.6943], ["O", 0.0843, 0.8869, 0.8343], ["Sn", 0.9717, 0.803, 0.6917], ["Sn", 0.963, 0.7497, 0.8687], ["Zr", 0.1886, 0.7712, 0.8212], ["O", 0.3948, 0.4532, 0.8953], ["O", 0.2708, 0.1311, 0.8938], ["O", 0.8298, 0.6658, 0.6614], ["Sn", 0.0641, 0.3248, 0.755], ["O", 0.9957, 0.987, 0.9614], ["O", 0.6963, 0.6839, 0.7709], ["O", 0.8858, 0.4366, 0.9108], ["Sn", 0.0097, 0.1823, 0.6884], ["Zr", 0.831, 0.0955, 0.8709], ["O", 0.1594, 0.4895, 0.9087], ["O", 0.2544, 0.0651, 0.7864], ["O", 0.166, 0.8354, 0.9615], ["Zr", 0.5521, 0.9273, 0.9255], ["O", 0.5223, 0.4636, 0.7218], ["Sn", 0.6549, 0.9948, 0.6912], ["Sn", 0.3415, 0.531, 0.9342], ["O", 0.1487, 0.7233, 0.869], ["O", 0.9056, 0.3623, 0.7742], ["Sn", 0.7359, 0.4751, 0.9301], ["O", 0.0213, 0.6617, 0.7145], ["Sn", 0.7085, 0.7719, 0.8134], ["Zr", 0.9791, 0.3463, 0.9362], ["O", 0.3723, 0.6156, 0.7145], ["O", 0.3157, 0.6696, 0.6609], ["Zr", 0.5776, 0.6561, 0.8797], ["Zr", 0.1991, 0.6416, 0.6986], ["Sn", 0.1982, 0.2654, 0.8781], ["O", 0.1645, 0.2527, 0.7219], ["Zr", 0.8092, 0.3871, 0.8217], ["O", 0.7746, 0.7379, 0.7141], ["Sn", 0.5671, 0.6521, 0.6979], ["O", 0.1702, 0.3605, 0.9607], ["O", 0.0473, 0.9305, 0.7294], ["O", 0.0154, 0.8632, 0.908], ["O", 0.5115, 0.9982, 0.6633], ["O", 0.0092, 0.1011, 0.8506], ["O", 0.8226, 0.6587, 0.9615], ["O", 0.6709, 0.8435, 0.9612], ["O", 0.2028, 0.4274, 0.8502], ["O", 0.5171, 0.6015, 0.8347], ["O", 0.3671, 0.141, 0.7254], ["Sn", 0.241, 0.9544, 0.7466], ["O", 0.6772, 0.3349, 0.9634], ["O", 0.49, 0.4979, 0.6641], ["O", 0.7829, 0.7474, 0.8534], ["O", 0.4947, 0.9943, 0.7697], ["O", 0.8309, 0.1682, 0.6619], ["O", 0.827, 0.5505, 0.7905], ["O", 0.517, 0.002, 0.9634], ["O", 0.684, 0.1687, 0.7161], ["O", 0.8719, 0.5398, 0.8577], ["O", 0.6198, 0.282, 0.7797], ["O", 0.646, 0.0906, 0.8916], ["O", 0.3335, 0.1802, 0.6627], ["O", 0.4674, 0.723, 0.9067], ["Sn", 0.9781, 0.5761, 0.759], ["Zr", 0.6368, 0.4771, 0.7613], ["O", 0.6429, 0.8208, 0.6636], ["O", 0.2923, 0.2366, 0.8358], ["O", 0.9954, 0.4996, 0.6637], ["O", 0.4637, 0.3844, 0.7908], ["O", 0.7249, 0.6399, 0.9078], ["Zr", 0.4922, 0.1586, 0.8822], ["Sn", 0.2213, 0.9898, 0.9306], ["Sn", 0.059, 0.5025, 0.8691], ["O", 0.4902, 0.5075, 0.9601], ["O", 0.4083, 0.0159, 0.8349], ["O", 0.3102, 0.8271, 0.7249], ["O", 0.7475, 0.9143, 0.9035], ["O", 0.0095, 0.0002, 0.6632], ["Sn", 0.3285, 0.4416, 0.8131], ["O", 0.0038, 0.2058, 0.9018], ["O", 0.3655, 0.7689, 0.8066], ["O", 0.3485, 0.6836, 0.9621], ["Zr", 0.8349, 0.8396, 0.9348], ["Zr", 0.3551, 0.2851, 0.7016], ["Zr", 0.4139, 0.7442, 0.7576], ["O", 0.1448, 0.8162, 0.6649], ["O", 0.5762, 0.3284, 0.905], ["O", 0.0615, 0.5556, 0.8194], ["O", 0.0009, 0.5009, 0.965]]}, "structure_after_r2scan": {"lattice_angstrom": [[9.228, 5.328, 0.0], [-9.228, 5.328, 0.0], [0.0, 0.0, 43.808]], "sites_fractional": [["Si", 0.9976, 0.4989, 0.6263], ["Si", 0.1624, 0.8293, 0.6278], ["Si", 0.0006, 0.9973, 0.6257], ["Si", 0.1665, 0.3308, 0.6251], ["Si", 0.3286, 0.6654, 0.6246], ["Si", 0.3323, 0.1659, 0.6264], ["Si", 0.4966, 0.4978, 0.6266], ["Si", 0.6599, 0.8274, 0.6258], ["Si", 0.4996, 0.9971, 0.6268], ["Si", 0.6658, 0.3327, 0.6262], ["Si", 0.8311, 0.6645, 0.6253], ["Si", 0.8302, 0.1653, 0.6241], ["C", 0.1622, 0.665, 0.6113], ["C", 0.3314, 0.997, 0.6133], ["C", 0.1652, 0.1641, 0.6111], ["C", 0.3315, 0.4986, 0.6115], ["C", 0.4977, 0.8314, 0.611], ["C", 0.4991, 0.3326, 0.6121], ["C", 0.6633, 0.6638, 0.6118], ["C", 0.8306, 0.9964, 0.6125], ["C", 0.6642, 0.1652, 0.6114], ["C", 0.8318, 0.4982, 0.6114], ["C", 0.9988, 0.8317, 0.6116], ["C", 0.9989, 0.3321, 0.6117], ["Si", 0.1653, 0.6665, 0.5683], ["Si", 0.3328, 0.999, 0.5691], ["Si", 0.1665, 0.166, 0.5681], ["Si", 0.3331, 0.4995, 0.5682], ["Si", 0.4996, 0.8331, 0.5681], ["Si", 0.5, 0.3334, 0.5686], ["Si", 0.6656, 0.6659, 0.5683], ["Si", 0.8327, 0.9989, 0.5684], ["Si", 0.6659, 0.1664, 0.5682], ["Si", 0.8332, 0.4996, 0.5683], ["Si", 0.0004, 0.8332, 0.5684], ["Si", 1.0, 0.3335, 0.5682], ["C", 0.1667, 0.5, 0.5538], ["C", 0.3333, 0.8333, 0.5538], ["C", 0.1667, 1.0, 0.5538], ["C", 0.3333, 0.3333, 0.5538], ["C", 0.5, 0.6667, 0.5538], ["C", 0.5, 0.1667, 0.5538], ["C", 0.6667, 0.5, 0.5538], ["C", 0.8333, 0.8333, 0.5538], ["C", 0.6667, 1.0, 0.5538], ["C", 0.8333, 0.3333, 0.5538], ["C", 0.0, 0.6667, 0.5538], ["C", 0.0, 0.1667, 0.5538], ["Si", 0.1667, 0.5, 0.5106], ["Si", 0.3333, 0.8333, 0.5106], ["Si", 0.1667, 1.0, 0.5106], ["Si", 0.3333, 0.3333, 0.5106], ["Si", 0.5, 0.6667, 0.5106], ["Si", 0.5, 0.1667, 0.5106], ["Si", 0.6667, 0.5, 0.5106], ["Si", 0.8333, 0.8333, 0.5106], ["Si", 0.6667, 1.0, 0.5106], ["Si", 0.8333, 0.3333, 0.5106], ["Si", 0.0, 0.6667, 0.5106], ["Si", 0.0, 0.1667, 0.5106], ["C", 0.1667, 0.6667, 0.4962], ["C", 0.3333, 0.0, 0.4962], ["C", 0.1667, 0.1667, 0.4962], ["C", 0.3333, 0.5, 0.4962], ["C", 0.5, 0.8333, 0.4962], ["C", 0.5, 0.3333, 0.4962], ["C", 0.6667, 0.6667, 0.4962], ["C", 0.8333, 0.0, 0.4962], ["C", 0.6667, 0.1667, 0.4962], ["C", 0.8333, 0.5, 0.4962], ["C", 0.0, 0.8333, 0.4962], ["C", 0.0, 0.3333, 0.4962], ["Si", 0.1667, 0.6667, 0.4531], ["Si", 0.3333, 0.0, 0.4531], ["Si", 0.1667, 0.1667, 0.4531], ["Si", 0.3333, 0.5, 0.4531], ["Si", 0.5, 0.8333, 0.4531], ["Si", 0.5, 0.3333, 0.4531], ["Si", 0.6667, 0.6667, 0.4531], ["Si", 0.8333, 0.0, 0.4531], ["Si", 0.6667, 0.1667, 0.4531], ["Si", 0.8333, 0.5, 0.4531], ["Si", 0.0, 0.8333, 0.4531], ["Si", 0.0, 0.3333, 0.4531], ["C", 1.0, 0.5, 0.4389], ["C", 0.1667, 0.8333, 0.4389], ["C", 0.0, 0.0, 0.4389], ["C", 0.1667, 0.3333, 0.4389], ["C", 0.3333, 0.6667, 0.4389], ["C", 0.3333, 0.1667, 0.4389], ["C", 0.5, 0.5, 0.4389], ["C", 0.6667, 0.8333, 0.4389], ["C", 0.5, 1.0, 0.4389], ["C", 0.6667, 0.3333, 0.4389], ["C", 0.8333, 0.6667, 0.4389], ["C", 0.8333, 0.1667, 0.4389], ["Si", 1.0, 0.5, 0.3957], ["Si", 0.1667, 0.8333, 0.3957], ["Si", 0.0, 0.0, 0.3957], ["Si", 0.1667, 0.3333, 0.3957], ["Si", 0.3333, 0.6667, 0.3957], ["Si", 0.3333, 0.1667, 0.3957], ["Si", 0.5, 0.5, 0.3957], ["Si", 0.6667, 0.8333, 0.3957], ["Si", 0.5, 1.0, 0.3957], ["Si", 0.6667, 0.3333, 0.3957], ["Si", 0.8333, 0.6667, 0.3957], ["Si", 0.8333, 0.1667, 0.3957], ["C", 0.1667, 0.6667, 0.3813], ["C", 0.3333, 0.0, 0.3813], ["C", 0.1667, 0.1667, 0.3813], ["C", 0.3333, 0.5, 0.3813], ["C", 0.5, 0.8333, 0.3813], ["C", 0.5, 0.3333, 0.3813], ["C", 0.6667, 0.6667, 0.3813], ["C", 0.8333, 0.0, 0.3813], ["C", 0.6667, 0.1667, 0.3813], ["C", 0.8333, 0.5, 0.3813], ["C", 0.0, 0.8333, 0.3813], ["C", 0.0, 0.3333, 0.3813], ["H", 0.1667, 0.6667, 0.3568], ["H", 0.3333, 0.0, 0.3568], ["H", 0.1667, 0.1667, 0.3568], ["H", 0.3333, 0.5, 0.3568], ["H", 0.5, 0.8333, 0.3568], ["H", 0.5, 0.3333, 0.3568], ["H", 0.6667, 0.6667, 0.3568], ["H", 0.8333, 0.0, 0.3568], ["H", 0.6667, 0.1667, 0.3568], ["H", 0.8333, 0.5, 0.3568], ["H", 0.0, 0.8333, 0.3568], ["H", 0.0, 0.3333, 0.3568], ["Si", 0.9987, 0.5021, 0.0009], ["Si", 0.1693, 0.8347, 0.9987], ["Si", 0.0008, 0.0002, 0.0002], ["Si", 0.1711, 0.3398, 0.0], ["Si", 0.3391, 0.6726, 0.9989], ["Si", 0.3331, 0.1638, 0.9975], ["Si", 0.5, 0.5007, 0.9985], ["Si", 0.6682, 0.8354, 0.0002], ["Si", 0.5068, 0.0021, 0.0], ["Si", 0.6679, 0.3343, 0.9998], ["Si", 0.8341, 0.6665, 0.0009], ["Si", 0.8366, 0.1688, 1.0], ["C", 0.1693, 0.6684, 0.0132], ["C", 0.3368, 0.0007, 0.0132], ["C", 0.1685, 0.1692, 0.0127], ["C", 0.3365, 0.5042, 0.0139], ["C", 0.5029, 0.8352, 0.0146], ["C", 0.499, 0.3328, 0.0127], ["C", 0.6671, 0.6674, 0.0138], ["C", 0.835, 0.0014, 0.0143], ["C", 0.6701, 0.1694, 0.0142], ["C", 0.8328, 0.501, 0.015], ["C", 0.0022, 0.8341, 0.0141], ["C", 0.0029, 0.336, 0.0144], ["Si", 0.1675, 0.6671, 0.0569], ["Si", 0.3341, 0.0002, 0.0568], ["Si", 0.1671, 0.1672, 0.0568], ["Si", 0.3339, 0.5009, 0.0571], ["Si", 0.5003, 0.8333, 0.0575], ["Si", 0.4993, 0.3328, 0.0566], ["Si", 0.6663, 0.6665, 0.0572], ["Si", 0.8334, 0.0002, 0.0574], ["Si", 0.6672, 0.1671, 0.0573], ["Si", 0.8329, 0.5, 0.0577], ["Si", 0.0004, 0.8332, 0.0573], ["Si", 0.0006, 0.3336, 0.0574], ["C", 0.1667, 0.5, 0.0717], ["C", 0.3333, 0.8333, 0.0717], ["C", 0.1667, 1.0, 0.0717], ["C", 0.3333, 0.3333, 0.0717], ["C", 0.5, 0.6667, 0.0717], ["C", 0.5, 0.1667, 0.0717], ["C", 0.6667, 0.5, 0.0717], ["C", 0.8333, 0.8333, 0.0717], ["C", 0.6667, 1.0, 0.0717], ["C", 0.8333, 0.3333, 0.0717], ["C", 0.0, 0.6667, 0.0717], ["C", 0.0, 0.1667, 0.0717], ["Si", 0.1667, 0.5, 0.115], ["Si", 0.3333, 0.8333, 0.115], ["Si", 0.1667, 1.0, 0.115], ["Si", 0.3333, 0.3333, 0.115], ["Si", 0.5, 0.6667, 0.115], ["Si", 0.5, 0.1667, 0.115], ["Si", 0.6667, 0.5, 0.115], ["Si", 0.8333, 0.8333, 0.115], ["Si", 0.6667, 1.0, 0.115], ["Si", 0.8333, 0.3333, 0.115], ["Si", 0.0, 0.6667, 0.115], ["Si", 0.0, 0.1667, 0.115], ["C", 0.1667, 0.6667, 0.1293], ["C", 0.3333, 0.0, 0.1293], ["C", 0.1667, 0.1667, 0.1293], ["C", 0.3333, 0.5, 0.1293], ["C", 0.5, 0.8333, 0.1293], ["C", 0.5, 0.3333, 0.1293], ["C", 0.6667, 0.6667, 0.1293], ["C", 0.8333, 0.0, 0.1293], ["C", 0.6667, 0.1667, 0.1293], ["C", 0.8333, 0.5, 0.1293], ["C", 0.0, 0.8333, 0.1293], ["C", 0.0, 0.3333, 0.1293], ["Si", 0.1667, 0.6667, 0.1724], ["Si", 0.3333, 0.0, 0.1724], ["Si", 0.1667, 0.1667, 0.1724], ["Si", 0.3333, 0.5, 0.1724], ["Si", 0.5, 0.8333, 0.1724], ["Si", 0.5, 0.3333, 0.1724], ["Si", 0.6667, 0.6667, 0.1724], ["Si", 0.8333, 0.0, 0.1724], ["Si", 0.6667, 0.1667, 0.1724], ["Si", 0.8333, 0.5, 0.1724], ["Si", 0.0, 0.8333, 0.1724], ["Si", 0.0, 0.3333, 0.1724], ["C", 1.0, 0.5, 0.1867], ["C", 0.1667, 0.8333, 0.1867], ["C", 0.0, 0.0, 0.1867], ["C", 0.1667, 0.3333, 0.1867], ["C", 0.3333, 0.6667, 0.1867], ["C", 0.3333, 0.1667, 0.1867], ["C", 0.5, 0.5, 0.1867], ["C", 0.6667, 0.8333, 0.1867], ["C", 0.5, 1.0, 0.1867], ["C", 0.6667, 0.3333, 0.1867], ["C", 0.8333, 0.6667, 0.1867], ["C", 0.8333, 0.1667, 0.1867], ["Si", 1.0, 0.5, 0.2299], ["Si", 0.1667, 0.8333, 0.2299], ["Si", 0.0, 0.0, 0.2299], ["Si", 0.1667, 0.3333, 0.2299], ["Si", 0.3333, 0.6667, 0.2299], ["Si", 0.3333, 0.1667, 0.2299], ["Si", 0.5, 0.5, 0.2299], ["Si", 0.6667, 0.8333, 0.2299], ["Si", 0.5, 1.0, 0.2299], ["Si", 0.6667, 0.3333, 0.2299], ["Si", 0.8333, 0.6667, 0.2299], ["Si", 0.8333, 0.1667, 0.2299], ["C", 0.1667, 0.6667, 0.2443], ["C", 0.3333, 0.0, 0.2443], ["C", 0.1667, 0.1667, 0.2443], ["C", 0.3333, 0.5, 0.2443], ["C", 0.5, 0.8333, 0.2443], ["C", 0.5, 0.3333, 0.2443], ["C", 0.6667, 0.6667, 0.2443], ["C", 0.8333, 0.0, 0.2443], ["C", 0.6667, 0.1667, 0.2443], ["C", 0.8333, 0.5, 0.2443], ["C", 0.0, 0.8333, 0.2443], ["C", 0.0, 0.3333, 0.2443], ["H", 0.1667, 0.6667, 0.2687], ["H", 0.3333, 0.0, 0.2687], ["H", 0.1667, 0.1667, 0.2687], ["H", 0.3333, 0.5, 0.2687], ["H", 0.5, 0.8333, 0.2687], ["H", 0.5, 0.3333, 0.2687], ["H", 0.6667, 0.6667, 0.2687], ["H", 0.8333, 0.0, 0.2687], ["H", 0.6667, 0.1667, 0.2687], ["H", 0.8333, 0.5, 0.2687], ["H", 0.0, 0.8333, 0.2687], ["H", 0.0, 0.3333, 0.2687], ["O", 0.9021, 0.9211, 0.7946], ["O", 0.3642, 0.5676, 0.779], ["Sn", 0.0907, 0.0642, 0.8135], ["Sn", 0.706, 0.1686, 0.7632], ["O", 0.1276, 0.7727, 0.7759], ["Sn", 0.4456, 0.205, 0.8097], ["O", 0.3213, 0.1488, 0.9602], ["O", 0.6226, 0.8609, 0.7861], ["O", 0.1406, 0.2687, 0.7914], ["O", 0.6762, 0.9256, 0.8447], ["O", 0.8661, 0.1133, 0.7593], ["Zr", 0.8071, 0.8957, 0.7505], ["O", 0.8435, 0.0073, 0.7069], ["O", 0.6692, 0.3342, 0.6637], ["O", 0.9778, 0.3325, 0.711], ["O", 0.8513, 0.1776, 0.9627], ["O", 0.1687, 0.323, 0.6628], ["O", 0.6004, 0.848, 0.7278], ["O", 0.9013, 0.3082, 0.8553], ["Sn", 0.5488, 0.9648, 0.8164], ["O", 0.149, 0.5471, 0.746], ["O", 0.7819, 0.4518, 0.7307], ["O", 0.3983, 0.9679, 0.9099], ["O", 0.7199, 0.1634, 0.8108], ["O", 0.5979, 0.3082, 0.8427], ["Sn", 0.8188, 0.3648, 0.6935], ["O", 0.0827, 0.8848, 0.8364], ["Sn", 0.9685, 0.8036, 0.6919], ["Sn", 0.9584, 0.7489, 0.8714], ["Zr", 0.1782, 0.7649, 0.822], ["O", 0.376, 0.418, 0.8975], ["O", 0.2948, 0.1336, 0.8939], ["O", 0.8274, 0.6656, 0.6623], ["Sn", 0.0596, 0.3205, 0.7548], ["O", 0.9924, 0.9854, 0.9626], ["O", 0.6911, 0.6822, 0.7742], ["O", 0.9068, 0.4326, 0.9084], ["Sn", 0.0074, 0.1775, 0.6884], ["Zr", 0.8304, 0.0986, 0.8718], ["O", 0.1797, 0.5092, 0.9112], ["O", 0.2536, 0.0593, 0.7881], ["O", 0.1685, 0.8324, 0.9614], ["Zr", 0.5615, 0.9167, 0.9263], ["O", 0.5171, 0.4639, 0.7224], ["Sn", 0.6554, 0.9934, 0.6916], ["Sn", 0.3574, 0.5321, 0.9342], ["O", 0.1356, 0.7114, 0.8706], ["O", 0.9073, 0.3639, 0.7741], ["Sn", 0.7797, 0.4851, 0.9327], ["O", 0.0224, 0.6662, 0.7144], ["Sn", 0.6991, 0.7697, 0.817], ["Zr", 0.9968, 0.342, 0.9371], ["O", 0.375, 0.6221, 0.7153], ["O", 0.3192, 0.6689, 0.6613], ["Zr", 0.5864, 0.565, 0.882], ["Zr", 0.2023, 0.6507, 0.6979], ["Sn", 0.1982, 0.2489, 0.8777], ["O", 0.1611, 0.2487, 0.7225], ["Zr", 0.8184, 0.3996, 0.8228], ["O", 0.7694, 0.7329, 0.716], ["Sn", 0.5653, 0.6509, 0.6977], ["O", 0.1777, 0.3657, 0.9618], ["O", 0.0443, 0.9271, 0.7306], ["O", 0.0333, 0.8849, 0.9083], ["O", 0.5102, 0.9946, 0.664], ["O", 0.0128, 0.0969, 0.8524], ["O", 0.8279, 0.6626, 0.9627], ["O", 0.6761, 0.8412, 0.9622], ["O", 0.2054, 0.4219, 0.8516], ["O", 0.5193, 0.5841, 0.838], ["O", 0.3625, 0.1444, 0.7269], ["Sn", 0.2391, 0.9552, 0.7472], ["O", 0.6707, 0.3338, 0.9625], ["O", 0.4893, 0.4962, 0.6645], ["O", 0.7752, 0.7472, 0.8569], ["O", 0.4923, 0.9934, 0.7707], ["O", 0.8292, 0.1658, 0.6627], ["O", 0.8299, 0.551, 0.7891], ["O", 0.5308, 0.0001, 0.963], ["O", 0.6805, 0.1655, 0.7165], ["O", 0.853, 0.5448, 0.8554], ["O", 0.6089, 0.2812, 0.7774], ["O", 0.6539, 0.1046, 0.8931], ["O", 0.3313, 0.1759, 0.6633], ["O", 0.527, 0.6953, 0.9085], ["Sn", 0.977, 0.5746, 0.7573], ["Zr", 0.6367, 0.4803, 0.7607], ["O", 0.6447, 0.8201, 0.6644], ["O", 0.2907, 0.2339, 0.8356], ["O", 0.996, 0.4975, 0.6645], ["O", 0.4624, 0.3871, 0.7909], ["O", 0.785, 0.6535, 0.9073], ["Zr", 0.5101, 0.1738, 0.883], ["Sn", 0.2352, 0.9856, 0.93], ["Sn", 0.0722, 0.4967, 0.871], ["O", 0.4934, 0.5024, 0.9611], ["O", 0.4216, 0.0338, 0.8383], ["O", 0.3104, 0.8311, 0.726], ["O", 0.7711, 0.9571, 0.9087], ["O", 0.0078, 0.998, 0.6641], ["Sn", 0.3272, 0.4397, 0.8139], ["O", 0.0204, 0.2192, 0.9019], ["O", 0.3635, 0.7769, 0.8104], ["O", 0.3619, 0.6883, 0.9611], ["Zr", 0.841, 0.8459, 0.9351], ["Zr", 0.3521, 0.2845, 0.7011], ["Zr", 0.4129, 0.7485, 0.7584], ["O", 0.1445, 0.8138, 0.6656], ["O", 0.6068, 0.3798, 0.9014], ["O", 0.0599, 0.5497, 0.8216], ["O", 0.98, 0.4939, 0.9637]]}, "definitions": "The barrier for holes is the channel's valence edge less the insulator's, and that for electrons is the insulator's conduction edge less the channel's. By our own rule, the glass's valence edge passes over one filled level for every 20 anions, which in oxides usually puts it 0.2 to 0.7 eV under the highest, and with nitrogen can put it further. Its conduction edge passes over up to as many empty levels that are spread over fewer than ten atoms.", "run_times": ["r²SCAN and HSE06 on the channel's crystal (8 atoms): 8 s on 16 vCPUs (Intel Xeon).", "melt, quench and vibrations of the glass with PET-MAD, 6 runs (105 atoms): 2,007 to 2,516 s each on 4 vCPUs (AMD EPYC).", "r²SCAN relaxation of the glass in the DFT code, 6 runs (105 atoms): 172 to 466 s each on 16 vCPUs (AMD EPYC, Intel Xeon).", "levels of the glass in the DFT code, once with HSE06 and twice with dielectric-dependent PBE0, 6 runs (105 atoms): 337 to 797 s each on 16 vCPUs (AMD EPYC, Intel Xeon).", "melt and quench of the insulator on the channel with PET-MAD, 10 runs (279 atoms): 1,041 to 1,678 s each on 16 vCPUs (AMD EPYC).", "r²SCAN relaxation of the stack in the DFT code, 10 runs (375 atoms): 223 to 740 s each on 16 vCPUs (Intel Xeon)."]}